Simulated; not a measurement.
{"property": "formation energy and charge levels of a defect in a 2D semiconductor or insulator", "host": "monolayer MoS₂ (2H)", "formula": "MoS2", "defect": "Si on a site of S beside a vacancy on a site of S in the same plane of atoms", "symbol": "Si_S–v_S", "series": ["Atoms on a site of S, beside a vacancy on a site of S in the same plane of atoms, in monolayer MoS₂, with what is put in changing", "Monolayers with Si on the site of an anion beside a vacancy on the site of an anion in the same plane of atoms, with the host changing"], "method": "Plane-wave PAW DFT in our DFT code, on a free-standing monolayer that repeats only in its plane, with no symmetry and no vibrations. r²SCAN+rVV10 made 93 rough relaxations in a cell of 48 sites at one k-point, from different sites, remade bonds, random moves and net spins, and from the lowest neutral shapes among 120 relaxations in a learned potential. The search had no starts from the learned potential PET-MAD. In 3,051 other cases its starts gave a neutral form over 0.1 eV (4% of a typical gap) below the other first starts' in 1.0%, and such a form of another defect in 2.4%. That test covered only neutral states. r²SCAN+rVV10 relaxed the lowest few at each charge in the main cell of 108 sites at Γ, and HSE06, which has no dispersion here, relaxed the lowest few of those, and each charge's shape at the next. r²SCAN+rVV10 also tried HSE06's lowest. rev-vdW-DF2 relaxed only r²SCAN+rVV10's lowest, or failing that HSE06's. Each of these three functionals has its own lattice, which is held. Forces were brought under 0.025 eV/Å. The charges from −2 to +2 were tried. The screened hybrid is a single point on HSE06's structure. It is r²SCAN with a share of exact exchange that follows the sheet's calculated screening, from 6% at short range to 100% at long range. Spin–orbit coupling is only in the values that name it, which are single points with any moment along the normal. Each listed charge's lowest state in the main cell was tested by our DFT code's search for lower electronic states. A charged cell is corrected to a lone defect by our own form of the dielectric-slab correction (after Komsa and others, Phys. Rev. X 4, 031044), with r²SCAN+rVV10's static polarisabilities and the far atoms' potentials.", "lab_check_and_known_error": "This kind missed its lab check for levels, sites and ionisation energies, and passed it for the type of doping. The levels were measured by tunnelling in Mo and W dichalcogenides on substrates, while these sheets are free, and are themselves uncertain by 0.1 to 0.35 eV. With spin–orbit shifts added, HSE06's one-electron levels missed 21 measured depths by 0.30 eV on average (14% of the gap, against a mark of 10%), mostly by being shallower, and ordered 87% of clearly different pairs rightly. Its charge transition levels missed 12 by 0.29 eV (15%), the screened hybrid's by 0.27 (14%), and both ordered only 55% rightly. HSE06 had the measured type of doping in 24 of 26 cases, and the site, shape or spin in 10 of 14, some of them measured on thicker crystals, and two hosts' ionisation energies missed by 3% on average. Before doubtful measurements were set aside those were 25 of 29, 10 of 15 and, for three hosts, 6%. No formation energy was checked against a measurement. In r²SCAN+rVV10, and mostly in Mo and W dichalcogenides, a cell about twice as large moved formation energies and levels by 0.02 eV on average (under 1% of the mean energy or gap), though a shallow carrier's can move by 0.2. In that functional VASP repeated 49 formation energies to 0.02 eV on average (0.7% of their mean size), and 99 levels to under 0.01 eV (0.3% of the gap). In 59 cases from across this kind, a search with three times the starts found an HSE06 state that was over 0.1 eV lower (4% of a typical gap) at 10 of 195 charges, by up to 0.85 eV, though at none in a Mo or W dichalcogenide.", "definitions": "A defect counts as named while its guests stay near their sites and no other atom leaves its own by most of a bond. Other defects of the same atoms, such as swaps, weren't searched in full. Charge transition levels are thermodynamic, between the lowest shapes and spins found at each charge, and include the weakly screened energy of charging a sheet in vacuum. Of the band gaps, only the screened hybrid's and G₀W₀'s have that energy too, so a level just beyond another method's edge (a negative depth) can be inside a free sheet's gap. The screened hybrid's depths can be a few tenths of an eV too large, as its gap is mostly wider than G₀W₀'s and lacks spin–orbit coupling. A substrate or a dielectric would narrow the gap, and make donors and acceptors shallower. A carrier spreads over the cell if its mean weight on the outer half of the atoms is over 60% of that on all. A charge that is only such a carrier isn't counted, and a method that doesn't hold a charge has no value for its levels. A defect that is positive at mid-gap acts as a donor, and one that is negative as an acceptor, while a neutral one may still be a deep trap. There two charges are given where a level lies within 0.1 eV, and a neutral defect's spread carrier counts as given up. The screening length is 2π times the in-plane polarisability. One-electron levels are Kohn–Sham eigenvalues above that method's valence band, aligned by the far atoms with no charge correction. They're among the ten bands on either side of the last filled one, less those that spread over the cell. Without spin or spin–orbit coupling each holds two electrons. HSE06's solid reservoirs have r²SCAN+rVV10's cells, which are scaled to its own minimum unless they hold layers, chains or molecules. In a limit that is rich in one of the host's elements, the monolayer sets the other's, and no further compound is considered. A method in which the monolayer is unstable against its elements has no such limits. Heights count from the bent sheet, and nearest atoms are in Å from the defect's middle, with z along the normal. Moments are Hirshfeld's. A small v is a vacancy.", "notes": ["In HSE06 the level to the charge +2 lies well inside the valence band, and isn't listed.", "In HSE06 the charge +1 is stable over less than 0.15 eV, which is within the method's error."], "host_values": {"lattice_constants_Å": {"HSE06": [3.15], "r²SCAN+rVV10": [3.172], "rev-vdW-DF2": [3.17]}, "bonds_in_HSE06_Å": {"Mo–S": [2.39]}, "band_gap_eV": {"HSE06": 2.22, "screened hybrid": 2.75, "r²SCAN+rVV10": 1.77, "rev-vdW-DF2": 1.73, "r²SCAN+rVV10 with spin–orbit coupling": 1.73, "G₀W₀ from r²SCAN, on HSE06's structure": 2.49}, "valence_band_from_the_vacuum_eV": {"HSE06": -6.38, "screened hybrid": -6.66, "r²SCAN+rVV10": -6.16, "rev-vdW-DF2": -6.16, "r²SCAN+rVV10 with spin–orbit coupling": -6.12}, "static_screening_length_in_r²SCAN+rVV10_Å": 42.2, "formation_energy_eV_per_formula_unit": {"HSE06": -2.92, "r²SCAN+rVV10": -2.78, "rev-vdW-DF2": -2.68}}, "formation_energy_when_neutral_eV": {"from diamond-structure Si and α-S": {"HSE06": 6.58, "r²SCAN+rVV10": 6.69, "rev-vdW-DF2": 6.32}, "on the two limits": "They are lower bounds, since a guest's own compounds with the host's elements may form first, which can raise them by several eV.", "Mo-rich, with Si from diamond-structure Si": {"HSE06": 3.66, "r²SCAN+rVV10": 3.91, "rev-vdW-DF2": 3.65}, "S-rich, with Si from diamond-structure Si": {"HSE06": 6.58, "r²SCAN+rVV10": 6.69, "rev-vdW-DF2": 6.32}}, "energy_to_part_it_into_its_two_neutral_defects_eV": {"HSE06": 0.02, "r²SCAN+rVV10": 0.03, "rev-vdW-DF2": 0.06}, "charge_with_the_Fermi_level_at_mid_gap": {"HSE06": "0 or -1", "screened hybrid": "-1", "r²SCAN+rVV10": "0 or -1", "rev-vdW-DF2": "0 or -1"}, "charges_stable_within_the_gap": {"HSE06": [1, 0, -1], "screened hybrid": [1, 0, -1]}, "charge_transition_levels": [{"transition": "(+1/0)", "caution": "Some of these results are doubtful; see the notes after them.", "from_the_vacuum_eV": {"HSE06": -6.32, "screened hybrid": -6.22, "r²SCAN+rVV10": -6.29, "rev-vdW-DF2": -6.32, "r²SCAN+rVV10 with spin–orbit coupling": -6.29}, "above_the_valence_band_eV": {"HSE06": 0.06, "screened hybrid": 0.44, "r²SCAN+rVV10": -0.13, "rev-vdW-DF2": -0.16, "r²SCAN+rVV10 with spin–orbit coupling": -0.16}, "below_the_conduction_band_eV": {"HSE06": 2.17, "screened hybrid": 2.31, "r²SCAN+rVV10": 1.9, "rev-vdW-DF2": 1.89, "r²SCAN+rVV10 with spin–orbit coupling": 1.89}, "notes_on_the_results": {"caution": ["At the charge +1 the same atoms were 0.4 eV lower as another defect, in r²SCAN+rVV10's rough search, which isn't counted."]}}, {"transition": "(0/-1)", "from_the_vacuum_eV": {"HSE06": -5.35, "screened hybrid": -5.42, "r²SCAN+rVV10": -5.37, "rev-vdW-DF2": -5.3, "r²SCAN+rVV10 with spin–orbit coupling": -5.37}, "above_the_valence_band_eV": {"HSE06": 1.03, "screened hybrid": 1.24, "r²SCAN+rVV10": 0.79, "rev-vdW-DF2": 0.86, "r²SCAN+rVV10 with spin–orbit coupling": 0.76}, "below_the_conduction_band_eV": {"HSE06": 1.2, "screened hybrid": 1.51, "r²SCAN+rVV10": 0.98, "rev-vdW-DF2": 0.87, "r²SCAN+rVV10 with spin–orbit coupling": 0.97}}, {"transition": "(-1/-2)", "from_the_vacuum_eV": {"HSE06": -3.88, "screened hybrid": -3.89, "r²SCAN+rVV10": -3.93, "rev-vdW-DF2": -4.08, "r²SCAN+rVV10 with spin–orbit coupling": -3.93}, "above_the_valence_band_eV": {"HSE06": 2.49, "screened hybrid": 2.77, "r²SCAN+rVV10": 2.23, "rev-vdW-DF2": 2.08, "r²SCAN+rVV10 with spin–orbit coupling": 2.19}, "below_the_conduction_band_eV": {"HSE06": -0.27, "screened hybrid": -0.02, "r²SCAN+rVV10": -0.46, "rev-vdW-DF2": -0.35, "r²SCAN+rVV10 with spin–orbit coupling": -0.46}}], "agreement_of_the_methods": "HSE06, r²SCAN+rVV10 and rev-vdW-DF2 agree on the sign of the formation energy from the elements, and span 0.37 eV, or 6% of the largest. HSE06, screened hybrid, r²SCAN+rVV10 and rev-vdW-DF2 agree on its charge at mid-gap, though a level lies close to there. From the vacuum, the 4 functionals' (+1/0) levels span 0.10 eV, or 5% of HSE06's gap. From the vacuum, the 4 functionals' (0/-1) levels span 0.12 eV, or 5% of HSE06's gap. From the vacuum, the 4 functionals' (-1/-2) levels span 0.20 eV, or 9% of HSE06's gap.", "states": [{"charge": 1, "method": "HSE06", "net_spin_μB": 1, "structure": "One S lies 0.20 Å beyond the sheet's outer plane of atoms, bridging two atoms, with 1 Si at 2.15 Å and 3 Mo at 2.43 and 2.57 (×2) Å. One Si lies 0.35 Å outwards and 0.10 Å sideways from a site of S, with 1 S at 2.15 Å and 3 Mo at 2.52 and 2.71 (×2) Å. A site of S is empty, and around it Mo–Mo is 2.99, 3.10 and 3.14 Å, against 3.15 Å in the perfect sheet. A site of S is empty, and around it Mo–Mo is 2.99, 3.10 and 3.14 Å, against 3.15 Å in the perfect sheet.", "largest_moments_μB": ["Si 0.33", "Mo 0.30", "Mo 0.26", "S 0.07"], "Bader_charges_e": ["S -1.12", "Si +0.71"], "one_electron_levels_in_the_gap_eV": {"HSE06": ["0.30: up, filled, 57% on Mo, 29% on S, 14% on Si", "1.12: up, empty, 68% on Mo, 32% on S", "1.34: up, empty, 67% on Mo, 32% on S", "1.86: up, empty, 64% on Mo, 28% on S, 8% on Si", "1.13: down, empty, 65% on Mo, 33% on S", "1.35 (×2): down, empty, 58% on Mo, 29% on S, 14% on Si", "1.96: down, empty, 65% on Mo, 29% on S, 6% on Si"], "r²SCAN+rVV10 with spin–orbit coupling": ["0.26: filled", "0.64: empty", "0.67: empty", "0.79: empty", "0.84: empty", "0.90: empty", "1.34: empty", "1.42: empty"]}, "charge_correction_eV": 0.77, "nearest_atoms": ["S 0.00 0.19 1.65", "Si 0.00 -1.95 1.83", "Mo 0.00 -3.65 -0.03", "Mo 0.00 1.72 -0.24", "Mo -1.50 -0.86 -0.14", "Mo 1.50 -0.86 -0.14", "Mo -3.13 1.77 -0.09", "Mo 3.13 1.77 -0.09", "S -3.04 -1.77 1.47", "S 3.04 -1.77 1.47", "S 0.00 3.46 1.40", "S 1.58 -4.56 1.54", "S -1.58 -4.56 1.54", "S 4.65 0.88 1.50", "S -4.65 0.88 1.50", "S 3.10 3.55 1.48", "S -3.10 3.55 1.48", "S 0.00 -1.86 -1.63", "S -1.60 0.89 -1.69", "S 1.60 0.89 -1.69"], "next_states_found": [{"higher_by_eV": {"HSE06": 0.19}, "net_spin_μB": 1, "structure": "One Si lies 0.11 Å inwards and 0.19 Å sideways from a site of S, with 3 Mo at 2.35, 2.38 and 2.50 Å. A site of S is empty, and around it Mo–Mo is 2.95, 2.97 and 3.06 Å, against 3.15 Å in the perfect sheet. The two sites are 3.15 Å apart, in one plane of atoms."}, {"higher_by_eV": {"HSE06": 0.23}, "net_spin_μB": 3, "structure": "One Si lies 0.16 Å outwards and 0.21 Å sideways from a site of S, with 3 Mo at 2.49, 2.55 and 2.60 Å. A site of S is empty, and around it Mo–Mo is 3.02 and 3.05 (×2) Å, against 3.15 Å in the perfect sheet. The two sites are 3.15 Å apart, in one plane of atoms."}]}, {"charge": 0, "method": "HSE06", "net_spin_μB": 0, "structure": "One Si lies 0.23 Å inwards and 0.11 Å sideways from a site of S, with 3 Mo at 2.37 (×2) and 2.38 Å. A site of S is empty, and around it Mo–Mo is 2.94, 3.02 and 3.07 Å, against 3.15 Å in the perfect sheet. The two sites are 3.15 Å apart, in one plane of atoms.", "Bader_charges_e": ["Si +0.39"], "one_electron_levels_in_the_gap_eV": {"HSE06": ["1.21: empty, 38% on Mo, 38% on Si, 24% on S", "1.78: empty, 71% on Mo, 28% on S", "2.06: empty, 68% on Mo, 26% on S, 7% on Si"], "r²SCAN+rVV10 with spin–orbit coupling": ["0.69 (×2): empty", "1.27 (×2): empty", "1.52 (×2): empty"]}, "nearest_atoms": ["Si 0.75 -1.32 1.28", "Mo -0.86 -0.33 -0.13", "Mo 2.45 -0.42 -0.10", "Mo 0.83 -3.32 -0.01", "Mo 0.76 2.21 -0.12", "Mo -2.31 2.23 -0.15", "S 0.79 -1.41 -1.51", "S -2.31 -1.30 1.50", "S 0.77 3.97 1.47", "S -2.29 3.97 1.46", "S 2.31 1.34 1.49", "S -3.82 1.33 1.47", "S 3.95 -1.38 1.51", "S -0.77 -4.13 1.56", "S 2.42 -4.15 1.55", "S -0.76 1.38 -1.72"], "next_states_found": [{"higher_by_eV": {"HSE06": 0.09}, "net_spin_μB": 2, "structure": "One Si lies 0.08 Å outwards and 0.30 Å sideways from a site of S, with 3 Mo at 2.42, 2.45 and 2.65 Å. A site of S is empty, and around it Mo–Mo is 3.03 and 3.06 (×2) Å, against 3.15 Å in the perfect sheet. The two sites are 3.15 Å apart, in one plane of atoms."}, {"higher_by_eV": {"HSE06": 0.38}, "net_spin_μB": 2, "structure": "One S lies 0.20 Å beyond the sheet's outer plane of atoms, bridging two atoms, with 1 Si at 2.15 Å and 3 Mo at 2.41, 2.54 and 2.59 Å. One Si lies 0.33 Å outwards and 0.10 Å sideways from a site of S, with 1 S at 2.15 Å and 3 Mo at 2.53 and 2.67 (×2) Å. A site of S is empty, and around it Mo–Mo is 3.01, 3.11 and 3.14 Å, against 3.15 Å in the perfect sheet. A site of S is empty, and around it Mo–Mo is 2.95, 3.15 and 3.17 Å, against 3.15 Å in the perfect sheet."}]}, {"charge": -1, "method": "HSE06", "net_spin_μB": 1, "structure": "One Si lies 0.11 Å sideways from a site of S, with 3 Mo at 2.43, 2.45 and 2.48 Å. A site of S is empty, and around it Mo–Mo is 3.00 and 3.04 (×2) Å, against 3.15 Å in the perfect sheet. The two sites are 3.15 Å apart, in one plane of atoms.", "largest_moments_μB": ["Si 0.56", "Mo 0.10", "Mo 0.09"], "Bader_charges_e": ["Si +0.21"], "one_electron_levels_in_the_gap_eV": {"HSE06": ["0.12: up, filled, 59% on Mo, 29% on S, 12% on Si", "0.16: up, filled, 66% on Mo, 26% on S, 8% on Si", "0.37: up, filled, 53% on Mo, 26% on S, 21% on Si", "1.96: up, empty, 72% on Mo, 26% on S", "2.12: up, empty, 69% on Mo, 28% on S", "0.07: down, filled, 67% on Mo, 32% on S", "0.25 (×2): down, filled, 60% on Mo, 26% on S, 13% on Si", "1.72: down, empty, 48% on Mo, 28% on Si, 24% on S", "2.02: down, empty, 72% on Mo, 27% on S"], "r²SCAN+rVV10 with spin–orbit coupling": ["0.05: filled", "0.11: filled", "0.15: filled", "0.20: filled", "0.26: filled", "0.34: filled", "1.26: empty", "1.43: empty", "1.49: empty", "1.60: empty"]}, "charge_correction_eV": 0.75, "nearest_atoms": ["Si 0.76 -1.32 1.49", "Mo -0.80 -0.40 -0.15", "Mo 0.77 2.20 -0.14", "Mo 0.82 -3.25 -0.06", "Mo -2.28 2.21 -0.14", "Mo 2.39 -0.45 -0.12", "S -2.28 -1.32 1.48", "S 2.29 1.30 1.47", "S -3.80 1.32 1.47", "S 0.76 3.96 1.47", "S -2.28 3.96 1.47", "S 3.91 -1.39 1.49", "S 0.79 -1.41 -1.61", "S -0.75 -4.10 1.53", "S 2.39 -4.11 1.52", "S -0.75 1.35 -1.72"]}, {"charge": -2, "method": "HSE06", "net_spin_μB": 0, "structure": "One Si lies 0.17 Å outwards and 0.13 Å sideways from a site of S, with 3 Mo at 2.49, 2.54 and 2.58 Å. A site of S is empty, and around it Mo–Mo is 3.04 and 3.06 (×2) Å, against 3.15 Å in the perfect sheet. The two sites are 3.15 Å apart, in one plane of atoms.", "Bader_charges_e": ["Si +0.09"], "one_electron_levels_in_the_gap_eV": {"HSE06": ["0.03: filled, 61% on Mo, 37% on S", "0.17: filled, 67% on Mo, 30% on S", "0.56: filled, 53% on Mo, 26% on S, 20% on Si", "0.60: filled, 55% on Mo, 27% on S, 18% on Si", "0.99: filled, 40% on Si, 39% on Mo, 21% on S", "2.15: empty, 73% on Mo, 25% on S"], "r²SCAN+rVV10 with spin–orbit coupling": ["0.07 (×2): filled", "0.16 (×2): filled", "0.51 (×2): filled", "0.56 (×2): filled", "0.90 (×2): filled", "1.63 (×2): empty"]}, "charge_correction_eV": 3.09, "nearest_atoms": ["Si 0.75 -1.31 1.65", "Mo 0.82 -3.23 -0.07", "Mo -2.26 2.20 -0.13", "Mo 0.77 2.19 -0.13", "Mo -0.76 -0.46 -0.13", "Mo 2.36 -0.47 -0.12", "S 2.29 1.29 1.47", "S -2.27 -1.35 1.47", "S -3.79 1.30 1.47", "S 0.77 3.95 1.47", "S -2.27 3.95 1.48", "S 3.89 -1.39 1.48", "S 2.37 -4.10 1.52", "S -0.73 -4.10 1.52", "S 0.79 -1.42 -1.64", "S -0.74 1.31 -1.70"], "next_states_found": [{"higher_by_eV": {"HSE06": 0.11}, "net_spin_μB": 2, "structure": "One Si lies 0.14 Å sideways from a site of S, with 3 Mo at 2.43, 2.45 and 2.49 Å. A site of S is empty, and around it Mo–Mo is 3.02, 3.05 and 3.18 Å, against 3.15 Å in the perfect sheet. The two sites are 3.15 Å apart, in one plane of atoms."}]}], "lowest_neutral_shapes_of_the_search": [{"method": "r²SCAN+rVV10, roughly, in the small cell", "above_the_lowest_eV": 0.0, "net_spin_μB": 0, "structure": "One Si lies 0.17 Å inwards and 0.12 Å sideways from a site of S, with 3 Mo at 2.37 and 2.40 (×2) Å. A site of S is empty, and around it Mo–Mo is 2.97, 3.04 and 3.10 Å, against 3.17 Å in the perfect sheet. The two sites are 3.17 Å apart, in one plane of atoms."}, {"method": "r²SCAN+rVV10, roughly, in the small cell", "above_the_lowest_eV": 0.2, "net_spin_μB": 0, "structure": "One Si lies 0.43 Å outwards and 1.33 Å sideways from a site of S, with 1 S at 2.41 Å and 3 Mo at 2.48, 2.83 and 3.10 Å. From it, that site's other neighbours are 1 Mo at 3.63 Å. A site of S is empty, and around it Mo–Mo is 3.12 (×2) and 3.14 Å, against 3.17 Å in the perfect sheet. The two sites are 3.18 Å apart, in one plane of atoms."}, {"method": "r²SCAN+rVV10, roughly, in the small cell", "above_the_lowest_eV": 0.2, "net_spin_μB": 2, "structure": "One Si lies 0.44 Å beyond the sheet's outer plane of atoms, bridging two atoms, with 1 S at 2.24 Å and 3 Mo at 2.46, 2.80 and 2.97 Å. A site of S is empty, and around it Mo–Mo is 3.09, 3.18 and 3.22 Å, against 3.17 Å in the perfect sheet. A site of S is empty, and around it Mo–Mo is 3.11 and 3.13 (×2) Å, against 3.17 Å in the perfect sheet. The two sites are 3.18 Å apart, in one plane of atoms."}, {"method": "r²SCAN+rVV10, roughly, in the small cell", "above_the_lowest_eV": 0.21, "net_spin_μB": 0, "structure": "One Si lies 0.40 Å outwards and 0.98 Å sideways from a site of S, with 1 S at 2.45 Å and 2 Mo at 2.49 and 2.74 Å. From it, that site's other neighbours are 1 Mo at 3.32 Å. A site of S is empty, and around it Mo–Mo is 3.08 (×2) and 3.11 Å, against 3.17 Å in the perfect sheet. The two sites are 3.17 Å apart, in one plane of atoms."}], "run_times": ["r²SCAN+rVV10 single point in our DFT code (48 atoms): 16 s on 4 vCPUs (AMD EPYC).", "r²SCAN+rVV10 rough relaxations of the search, up to eight in turn, in our DFT code, 22 runs (47 atoms): 47 to 1,327 s each on 4 vCPUs (AMD EPYC 9755).", "relaxations with a learned potential, and not DFT (47 atoms): 3 s on one shared H100.", "r²SCAN+rVV10 single point in our DFT code, 7 runs (107 to 108 atoms): 25 to 130 s each on 16 vCPUs (AMD EPYC, AMD EPYC 9755, Intel Xeon 6975P-C).", "r²SCAN+rVV10 relaxation in our DFT code, 14 runs (107 atoms): 75 to 232 s each on 16 vCPUs (AMD EPYC 9755, Intel Xeon 6975P-C).", "HSE06 single point in our DFT code (108 atoms): 13 s on one H200.", "HSE06 relaxation in our DFT code, 15 runs (107 atoms): 14 to 29 s each on one H100.", "HSE06 search for a lower electronic state in our DFT code, 6 runs (107 atoms): 32 to 66 s each on one H100.", "r²SCAN+rVV10 search for a lower electronic state in our DFT code, 5 runs (107 atoms): 329 to 511 s each on 16 vCPUs (AMD EPYC 9755, Intel Xeon 6975P-C).", "screened hybrid single point in our DFT code (108 atoms): 22 s on one H200.", "screened hybrid single point with a search for a lower electronic state in our DFT code, 5 runs (107 atoms): 32 to 73 s each on one H100.", "rev-vdW-DF2 single point in our DFT code (108 atoms): 21 s on 16 vCPUs (AMD EPYC).", "rev-vdW-DF2 relaxation with a search for a lower electronic state in our DFT code, 5 runs (107 atoms): 79 to 296 s each on 16 vCPUs (AMD EPYC 9755).", "r²SCAN+rVV10 spin–orbit single point in our DFT code (108 atoms): 10 s on one H200.", "r²SCAN+rVV10 spin–orbit single point with a search for a lower electronic state in our DFT code, 5 runs (107 atoms): 15 to 45 s each on one H100."]}